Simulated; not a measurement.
{"formula": "Rb2Li2PaS4", "space_group": "C2/m", "property": "altermagnetism and spin splitting", "method": {"name": "r²SCAN+rVV10", "program": "dft", "known_error": "Its classing of a given order agreed with a second analysis for all 137 antiferromagnets in our tests, so it is as sure as the calculated order and structure."}, "notes": ["The values leave out spin–orbit coupling.", "The remaining notes are on the crystal's structure and ground state.", "Few compounds of Pa have been made, so a missing competing phase is likelier than usual.", "A partly filled 5f shell has several states in r²SCAN, and a calculation can end in one that is up to 0.1 eV per atom above the lowest, with another gap and another ranking of the magnetic orders.", "The moments on protactinium are the spins alone, without the orbital moment, which opposes the spin and is usually as large or larger. The real moments on protactinium, and their order, may be quite different, or they may vanish.", "r²SCAN puts the filled 5f levels of protactinium too high and the empty ones too low, so the real gap may be much wider than r²SCAN's.", "With spin–orbit coupling a gap in r²SCAN+rVV10 is usually too narrow, so it needn't be nearer the real one than the gap without.", "r²SCAN+rVV10 can choose the wrong magnetic order, or give one to a crystal that really has none."], "values": {"is_altermagnet": false, "largest_spin_moment_within_a_sphere_μB": 0.93}, "structure": {"cell": {"a": 14.936, "b": 4.134, "c": 7.629, "beta": 109.72}, "sites": [["Rb", "4i", 0.139, 0, 0.5636], ["Li", "4i", 0.3176, 0, 0.0123], ["Pa", "2a", 0, 0, 0], ["S", "4i", 0.1937, 0, 0.1592], ["S", "4i", 0.4819, 0, 0.2278]], "relaxed_in": "r²SCAN+rVV10", "starting_structure": "a calculated one from the Alexandria database"}, "ground_state": {"method": "r²SCAN+rVV10", "program": "dft", "energy_above_hull_meV_per_atom": 0, "magnetic_order": "antiferromagnetic"}, "notes_on_the_results": {"notes": ["In the calculated order, spins are opposed in all of the Pa–Pa pairs at 4.13 Å. The real crystal's pattern can be another.", "It isn't an altermagnet, since a translation takes one spin's atoms to the other's, which makes the two spins' bands the same at every k-point. None of the orders that were searched is one."]}}